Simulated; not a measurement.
{"formula": "LaScS2", "space_group": "R-3m", "property": "band gap", "method": {"name": "HSE06, without phonons or spin–orbit coupling", "program": "dft", "known_error": "In our tests HSE06 closed several narrow gaps, of up to 0.3 eV, and an optical one of 0.75 eV. A zero can also be false where the real crystal has a lower symmetry."}, "notes": ["The calculation keeps the crystal's symmetry, so it could miss a gap that needs orbitals or charges to order, or atoms to pair."], "values": {"band_gap_eV": 0.0}, "structure": {"cell": {"a": 3.855, "c": 19.88}, "sites": [["La", "3a", 0, 0, 0], ["Sc", "3b", 0, 0, 0.5], ["S", "6c", 0, 0, 0.2376]], "relaxed_in": "r²SCAN", "starting_structure": "a calculated one from the Alexandria database"}, "ground_state": {"method": "r²SCAN", "program": "dft", "energy_above_hull_meV_per_atom": 43, "band_gap_eV": 0.0, "magnetic_order": "none"}, "run_times": {"this_property": ["HSE06 single point with band energies (4 atoms, 196 k-points, bands at 11 k-points): 14 s on 16 vCPUs (AMD EPYC)."]}}